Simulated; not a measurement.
{"formula": "LiBa2GaS4", "space_group": "P2_1/m", "property": "Bader charges", "method": {"name": "r²SCAN+rVV10, with Bader's analysis of the density", "program": "our DFT code", "known_error": "In our tests on over 100 crystals, our DFT code's and VASP's mean charges of an element differed by 0.01 e in the median, and by about 0.3 e at most, in perchlorates, where our DFT code's match a calculation with all the electrons."}, "notes": ["A Bader charge is not an oxidation state: in a salt it's usually smaller, and in an alloy it also counts how the atoms share the space.", "Our own script averages the atoms' charges, and gives any maximum of the density on a bond between two like atoms of a non-metal or metalloid to those atoms.", "The remaining notes are on the crystal's structure and ground state.", "The gap in r²SCAN+rVV10 is typically 20 to 30% too narrow, by our tests."], "structure": {"cell": {"a": 7.211, "b": 6.952, "c": 8.226, "beta": 106.59}, "sites": [["Li", "2e", 0.2213, 0.25, 0.3055], ["Ba", "2e", 0.745, 0.25, 0.4367], ["Ba", "2e", 0.7599, 0.25, 0.9398], ["Ga", "2e", 0.2234, 0.25, 0.8042], ["S", "2e", 0.3957, 0.25, 0.0847], ["S", "2e", 0.4018, 0.25, 0.6132], ["S", "4f", 0.0116, 0.0011, 0.7471]], "relaxed_in": "r²SCAN+rVV10", "starting_structure": "a calculated one from the Open Quantum Materials Database"}, "values": {"mean_charges_e": {"Li": 0.88, "Ba": 1.5, "Ga": 1.3, "S": -1.3}, "mean_basin_volumes_Å3": {"Li": 3.6, "Ba": 26.4, "Ga": 12.1, "S": 32.3}}, "ground_state": {"method": "r²SCAN+rVV10", "program": "our DFT code", "energy_above_hull_meV_per_atom": 0, "magnetic_order": "none"}, "run_times": {"this_property": ["Our DFT code, r²SCAN+rVV10 single point with Bader charges (16 atoms, 96 k-points): 14 s on 16 vCPUs (AMD EPYC)."]}}